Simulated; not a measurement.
{"formula": "K2CeYO4", "space_group": "P2/m", "property": "refractive index and optical absorption", "method": {"name": "r²SCAN+U by independent particles, moved to HSE06's gap, without excitons, local fields, phonons or spin–orbit coupling", "program": "dft", "known_error": "We have no test on magnets, and in our tests on 54 other crystals with direct gaps over 1.2 eV, it missed the refractive index measured below the gap by 3% on average."}, "notes": ["Spin–orbit coupling, which is left out, splits a partly filled f shell, and may change the gap and this spectrum markedly.", "The onsets share the error of HSE06's gap. We have no test on such magnets, and in our tests on 44 magnetic insulators of 3d metals HSE06 missed the measured gap by 0.7 eV on average.", "The remaining notes are on the crystal's structure and ground state.", "In our tests on UO₂, CeO₂ and CeF₃, the gap in r²SCAN+U was about 1 to 3 eV too narrow (against the measured gaps in Chen and Kaltsoyannis, J. Phys. Chem. C 126, 11426, 2022; Lukens et al., Chemical Science, 2023; and Itoh et al., Journal of Luminescence, 2009).", "r²SCAN+U can choose the wrong magnetic order, or give one to a crystal that really has none."], "caution": "Some of these results are doubtful; see the notes after them.", "values": {"refractive_index_at_long_wavelengths": 1.82, "electronic_permittivity": 3.3, "refractive_index_at_589_nm": 1.85, "refractive_index_at_589_nm_by_polarisation": {"perpendicular to the ab plane": 1.8, "along a": 1.88, "along b": 1.88}, "birefringence_at_long_wavelengths": 0.078, "birefringence_at_589_nm": 0.082, "abbe_number": null, "onset_of_direct_absorption_at_1_per_μm_eV": 2.85, "onset_above_band_gap_eV": 0.12, "onset_of_direct_absorption_at_10_per_μm_eV": 6.29, "direct_absorption_at_589_nm_per_μm": 0, "efficiency_of_an_ideal_solar_cell_0.5_μm_thick_by_direct_absorption_percent": 5.8}, "structure": {"cell": {"a": 6.171, "b": 3.555, "c": 6.535, "beta": 108.28}, "sites": [["K", "1a", 0, 0, 0], ["K", "1e", 0.5, 0.5, 0], ["Ce", "1f", 0, 0.5, 0.5], ["Y", "1g", 0.5, 0, 0.5], ["O", "2m", 0.2416, 0, 0.6903], ["O", "2n", 0.2803, 0.5, 0.3122]], "relaxed_in": "r²SCAN+U (U = 1 eV on Ce)", "starting_structure": "a calculated one from the Alexandria database"}, "ground_state": {"method": "r²SCAN+U", "program": "dft", "energy_above_hull_meV_per_atom": 12, "magnetic_order": "antiferromagnetic"}, "notes_on_the_results": {"notes": ["Every transition is moved up by 1.47 eV, which makes the least direct gap 2.73 eV, as in HSE06. That is also its band gap.", "The transition across r²SCAN+U's least direct gap is weak: its Kane energy 2|p|²/m is 0.03 eV, as a mean over polarisations. No transition at that point up to 3.0 eV higher has a mean Kane energy of 1 eV.", "Some polarisation reaches 1 per μm at 2.79 eV, and at 3.06 eV all of them do, a spread of 0.27 eV. The first polarisation lies along c and the last nearly perpendicular to the bc plane, 84° apart.", "Up to 10 eV, the mean ε₂, smoothed by 0.1 eV, has peaks of 0.30 at 3.6 eV, 3.3 at 7.8 eV and 3.5 at 8.8 eV.", "The mean index rises by 0.0353 from 656 to 486 nm, for an Abbe number of 24.1, which doesn't count, since the crystal absorbs at or near those wavelengths.", "Sunlight (AM1.5G) offers 3.7 mA/cm² above the band gap of 2.73 eV, of which a film 500 nm thick on a mirror, with no reflection at its front, absorbs 2.6. With only the radiative loss of a perfect absorber with that gap, a film's efficiency would be 5.8%. That is as uncertain as the absorption near the edge.", "The shift exceeds the gap that it corrects, so the strength of the absorption near the edge is uncertain. Where that absorption is strong, the index is uncertain too, even at long wavelengths. In a magnet one shift for all transitions is crude, and those within an ion's own shell, which colour many such crystals, are missing. r²SCAN+U misplaces the f levels of Ce, so the transitions from or to them are unreliable."]}, "run_times": {"this_property": ["HSE06 single point with band energies (16 atoms, 30 k-points, bands at 4 k-points, spin-polarised): 5.2 min on 16 vCPUs (Intel Xeon).", "r²SCAN+U single point with independent-particle optics, 2 runs (16 atoms, 147 k-points, spin-polarised): 45 s (1 k-point for the optics, 56 empty bands) and 18 min (90 empty bands, k·p interpolation between the k-points) on 16 vCPUs (Intel Xeon).", "Together these used 6.4 vCPU-hours."]}}